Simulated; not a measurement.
{"formula": "Y2NiF8", "space_group": "C2/m", "property": "band gap and magnetic moments under pressure", "method": {"name": "r²SCAN+U (U = 2.4 eV on Ni), from cells of slightly less and more volume with the shape and atoms relaxed, at 0 K", "program": "dft", "known_error": "In our tests of r²SCAN on nine mostly stiff crystals without moments, the gap's dE/d ln V was on average 1.0 eV from the measured one and its dE/dP 7 meV per GPa, though a soft crystal's error per GPa can be many times that, and those tests say nothing of a magnet's slopes."}, "notes": ["The remaining notes are on the crystal's structure and ground state.", "In our tests on five chlorides and bromides, the gap in r²SCAN with a U was up to 1.5 eV too narrow. We have tested no fluoride, whose gap may be several eV too narrow.", "r²SCAN+U can choose the wrong magnetic order, or give one to a crystal that really has none."], "caution": "Some of these results are doubtful; see the notes after them.", "structure": {"cell": {"a": 9.441, "b": 7.047, "c": 4.543, "beta": 108.94}, "sites": [["Y", "4i", 0.3243, 0, 0.6192], ["Ni", "2a", 0, 0, 0], ["F", "4i", 0.1325, 0, 0.7566], ["F", "4i", 0.4197, 0, 0.2002], ["F", "8j", 0.1462, 0.1923, 0.2644]], "relaxed_in": "r²SCAN+U (U = 2.4 eV on Ni)", "starting_structure": "a calculated one from the Alexandria database"}, "values": {"gap_slope_with_pressure_meV_per_GPa": 10.1, "gap_slope_with_log_volume_eV": -0.97, "least_direct_gap_slope_with_log_volume_eV": -0.98, "log_moment_slope_with_log_volume": -0.02, "hydrostatic_bulk_modulus_GPa": 95.5}, "ground_state": {"method": "r²SCAN+U", "program": "dft", "energy_above_hull_meV_per_atom": 49, "band_gap_eV": 5.23, "magnetic_order": "antiferromagnetic", "kind_of_order_is_decided_in_this_method": false}, "notes_on_the_results": {"notes": ["With 2% less and more volume (steps of 0.02 in ln V), and the shape and atoms relaxed, in the same magnetic order, the pressure changes by +2.00 and −1.82 GPa, which is a bulk modulus of 95.5 GPa. Each 1% of volume changes a by 0.19%, b by 0.28% and c by 0.52%, and the angles too.", "The r²SCAN+U gap changes by +19 meV when squeezed and by −19 meV when stretched, so dE/d ln V is −0.97 eV and dE/dP is 10.1 meV per GPa.", "The least direct gap changes by +20 meV when squeezed and by −19 meV when stretched, so its dE/d ln V is −0.98 eV and its dE/dP is 10.2 meV per GPa.", "The integral of the spin density's size, which is 0.19 μB per atom, changes by +0.03% when squeezed and by −0.03% when stretched, so d ln m/d ln V is −0.02.", "A slope of under 1 eV in the volume is within the method's error, so even its sign is unsure.", "The remaining notes are on the crystal's structure and ground state.", "The magnetic order is undecided, since the lowest states are too close to rank with confidence.", "The gap depends on the order: in r²SCAN+U and on the same k-points, another state, with a net moment of 2.0 μB per formula unit, has a gap that is 0.06 eV narrower."]}, "run_times": {"this_property": ["r²SCAN+U relaxation in a fixed cell, 9 runs (22 atoms, 128 k-points, spin-polarised): from 19 s (1 step) to 45 s (5 steps) on 16 vCPUs (AMD EPYC), summing to 4.5 min.", "r²SCAN+U single point with band energies, 3 runs (22 atoms, 128 k-points, spin-polarised): from 26 s (bands at 59 k-points) to 34 s (bands at 62 k-points) on 16 vCPUs (AMD EPYC), summing to 88 s.", "Together these used 96 vCPU-minutes."]}}